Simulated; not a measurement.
{"formula": "PtZn", "space_group": "P4/mmm", "property": "Bader charges", "method": {"name": "r²SCAN, with Bader's analysis of the density", "program": "our DFT code", "known_error": "In our tests on over 100 crystals, our DFT code's and VASP's mean charges of an element differed by 0.01 e in the median, and by about 0.3 e at most, in perchlorates, where our DFT code's match a calculation with all the electrons."}, "notes": ["A Bader charge is not an oxidation state: in a salt it's usually smaller, and in an alloy it also counts how the atoms share the space.", "Our own script averages the atoms' charges, and gives any maximum of the density on a bond between two like atoms of a non-metal or metalloid to those atoms.", "Electrons between the atoms, as in an electride, count as an atom's unless the density has a maximum there.", "The values leave out spin–orbit coupling."], "caution": "The crystal's structure or ground state is in some doubt; see the notes after the results.", "structure": {"cell": {"a": 2.855, "c": 3.471}, "sites": [["Pt", "1a", 0, 0, 0], ["Zn", "1d", 0.5, 0.5, 0.5]], "relaxed_in": "r²SCAN", "starting_structure": "a measured one from the Crystallography Open Database"}, "values": {"mean_charges_e": {"Pt": -0.67, "Zn": 0.67}, "mean_basin_volumes_Å3": {"Pt": 18.2, "Zn": 10.1}}, "ground_state": {"method": "r²SCAN", "program": "our DFT code", "energy_above_hull_meV_per_atom": 0, "magnetic_order": "none"}, "notes_on_the_results": {"notes": ["The remaining notes are on the crystal's structure and ground state.", "Learned potentials relaxed some other structures of this formula and put them higher, and DFT didn't calculate them, so one may still be lower."]}, "run_times": {"this_property": ["Our DFT code, r²SCAN single point with Bader charges (2 atoms, 7,436 k-points): 6 s on 4 vCPUs (AMD EPYC)."]}}